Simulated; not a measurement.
{"formula": "Sr4TiMo3O12", "space_group": "P2/m", "property": "effective masses", "method": {"name": "r²SCAN+U without spin–orbit coupling or phonons, as the bare bands' conductivity masses, averaged over each edge's carriers at 300 K", "program": "The DFT code and BoltzTraP2 26.3.1"}, "notes": ["A carrier's mass is the harmonic mean over directions.", "The distance to the next band is the least at one k-point, among the states within 0.1 eV of the edge.", "The moments are held in their order, which a real crystal may have lost at 300 K. Another order, even of nearly the same energy, can halve or double a heavy mass.", "Values are capped at 50 mₑ. A heavier mass is only rough, and the interpolation's noise can make it far too light.", "The calculated cell is nearly 4 copies of a smaller one. That folds the bands, so the next band can be the same one, brought from another wavevector.", "These masses can depend strongly on the U, and with the same U two codes differed by a quarter in one of our tests. Real carriers in such a crystal may hop as small polarons, which are left out.", "The remaining notes are on the crystal's structure and ground state.", "The gap in r²SCAN+U may be too narrow, but a U on Mo or W can also open a gap in a crystal that is really a metal.", "r²SCAN+U can choose the wrong magnetic order, or give one to a crystal that really has none.", "With a U, an order of the d orbitals can distort a crystal far more than it really does."], "caution": "Some of these results are doubtful; see the notes after them.", "values": {"electron_mass_mₑ": 1.1, "electron_masses_by_direction_mₑ": {"along [101]": 0.42, "along b": 3.4, "along [10−1]": "over 50"}, "electron_density_of_states_mass_mₑ": 2.6, "effective_density_of_conduction_states_at_300_K_per_cm3": 1.1e+20, "distance_to_the_next_conduction_band_of_its_spin_eV": 0.21, "hole_mass_mₑ": 3.6, "hole_masses_by_direction_mₑ": {"along [10−1]": 2.6, "along b": 2.6, "along [101]": 17}, "hole_density_of_states_mass_mₑ": 6.0, "effective_density_of_valence_states_at_300_K_per_cm3": 3.7e+20, "distance_to_the_next_valence_band_of_its_spin_eV": 0.0}, "structure": {"cell": {"a": 5.598, "b": 8.019, "c": 5.617, "beta": 90.25}, "sites": [["Sr", "2i", 0, 0.2422, 0], ["Sr", "2l", 0.5, 0.2427, 0.5], ["Ti", "1c", 0, 0, 0.5], ["Mo", "1d", 0.5, 0, 0], ["Mo", "1e", 0.5, 0.5, 0], ["Mo", "1f", 0, 0.5, 0.5], ["O", "2j", 0.5, 0.2492, 0], ["O", "2k", 0, 0.2423, 0.5], ["O", "2m", 0.2191, 0, 0.2196], ["O", "2m", 0.2738, 0, 0.7116], ["O", "2n", 0.2112, 0.5, 0.7894], ["O", "2n", 0.2857, 0.5, 0.2948]], "relaxed_in": "r²SCAN+U (U = 1.4 eV on Ti and 2.7 eV on Mo)", "starting_structure": "a guess, made by putting other elements into another crystal's structure, and relaxing or resizing it with learned potentials"}, "ground_state": {"method": "r²SCAN+U", "program": "dft", "energy_above_hull_meV_per_atom": 1, "magnetic_order": "antiferromagnetic"}, "notes_on_the_results": {"notes": ["Electrons: 0.42 mₑ along [101], 3.40 along b and 140 along [10−1], with a harmonic mean of 1.13. Their density-of-states mass, with all bands and valleys, is 2.65 mₑ. At the edge's own wavevector, the next band of its spin lies 0.31 eV higher. Among the states within 0.1 eV of the edge, that vertical distance falls to about 0.21 eV.", "The remaining notes are on the crystal's structure and ground state.", "The crystal's structure is within 0.1 Å of space group P4/m.", "The crystal's relaxation began in space group P4/mmm with 20 atoms in the primitive cell, and didn't keep that symmetry."], "on_the_method": {"known_error": "We have no test on magnets or on bands as narrow as its holes', whose masses depend strongly on the functional and the U, and whose real carriers often hop as small polarons."}}, "run_times": {"this_property": ["r²SCAN+U single point with band energies, 6 runs (40 atoms, 90 k-points, spin-polarised): from 37 s (bands at 14 k-points) to 4.0 min (bands at 320 k-points) on 16 vCPUs (AMD EPYC), summing to 12 min.", "BoltzTraP2, band interpolation and Boltzmann transport (40 atoms, 18 bands, 533 irreducible k-points): 18 s on 4 vCPUs (Intel Xeon).", "Together these used 3.2 vCPU-hours."]}}